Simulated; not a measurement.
{"formula": "LiTi2O4", "space_group": "P2/m", "property": "optical response and colour of a metal", "method": {"name": "r²SCAN+U (U = 1.4 eV on Ti)", "program": "dft", "known_error": "In our tests on 21 metals, its reflectance near 633 nm missed the measured one by 4 percentage points in the median, but by 19 to 28 in copper, TiN and AuAl₂, and in an earlier test by 38 in VN."}, "notes": ["The spectrum is that of independent particles, without local fields or spin–orbit coupling. The free electrons' damping isn't calculated, but taken as 0.1 eV. The transitions between bands are smeared by 0.1 eV, and their lifetimes, which would smooth peaks and dips, are left out.", "A reflectance is a flat surface's at normal incidence, and the colour is that of its mirror reflection in daylight. They and ε are means over polarisations. The film is free-standing and has that mean ε, and the sunlight is AM1.5G. The sphere is far smaller than the wavelength, and a value for a range is a mean over photon energy. The dip is the lowest clear local minimum from 390 to 750 nm, and its place is only rough.", "These are the figures of the magnetic order that is given, and can change much with that order. The plasma energy and colour can be far off if the moments are false.", "The remaining notes are on the crystal's structure and ground state.", "The crystal's structure is within 0.1 Å of space group C2/m.", "r²SCAN+U can choose the wrong magnetic order, or give one to a crystal that really has none.", "A U can give moments to a compound with one d electron that really has none, as it does the metal SrVO₃, and VO₂, whose ions really pair.", "With a U, an order of the d orbitals can distort a crystal far more than it really does."], "caution": "Some of these results are doubtful; see the notes after them.", "structure": {"cell": {"a": 5.99, "b": 5.915, "c": 8.477, "beta": 90.53}, "sites": [["Li", "2m", 0.2448, 0, 0.3725], ["Li", "2n", 0.2529, 0.5, 0.1234], ["Ti", "1a", 0, 0, 0], ["Ti", "1d", 0.5, 0, 0], ["Ti", "1f", 0, 0.5, 0.5], ["Ti", "1h", 0.5, 0.5, 0.5], ["Ti", "4o", 0.2533, 0.2521, 0.7505], ["O", "2m", 0.0269, 0, 0.7656], ["O", "2m", 0.4809, 0, 0.767], ["O", "2n", 0.0235, 0.5, 0.7335], ["O", "2n", 0.4762, 0.5, 0.7391], ["O", "4o", 0.2452, 0.2748, 0.5146], ["O", "4o", 0.2582, 0.2298, 0.9821]], "relaxed_in": "r²SCAN+U (U = 1.4 eV on Ti)", "starting_structure": "a measured one from the Crystallography Open Database"}, "values": {"unscreened_plasma_energy_of_free_electrons_eV": null, "polarisation_of_plasmon_and_onset": "none, as they are those of the mean ε", "lowest_plasmon_eV": null, "interband_onset_eV": null, "reflectance_percent": {"450 nm": 12, "550 nm": 9, "633 nm": 7, "650 nm": 7}, "permittivity_at_633_nm": {"ε1": 2.8, "ε2": 0.67}, "dip_in_reflectance": {"wavelength_nm": 660, "reflectance_percent": 7}, "interband_ε2": {"0.5 eV": 7.0, "0.75 eV": 6.2, "1 eV": 5.5, "1.25 eV": 3.5, "1.5 eV": 2.0, "2 eV": 0.59, "3 eV": 0.15, "5 eV": 3.5}, "colour_CIELAB": {"L*": 36, "a*": -2, "b*": -9, "C*": 9}, "sunlight_absorbed_by_an_opaque_piece_percent": 84, "daylight_through_a_10_nm_film_percent": 94, "width_of_hyperbolic_range_eV": 0.0, "absorption_of_a_small_sphere_in_water_um2_per_um3": {"400 to 700 nm": 1.8, "700 to 1350 nm": 10}, "mean_interband_ε2_from_800_to_2500_nm": 4.8}, "ground_state": {"method": "r²SCAN+U", "program": "dft", "energy_above_hull_meV_per_atom": 2, "magnetic_order": "ferrimagnetic", "kind_of_order_is_decided_in_this_method": false}, "notes_on_the_results": {"notes": ["In this method it is a semimetal, whose few free carriers depend on how the Fermi level is smeared. Their plasma energy comes out about 0.7 eV (0.9 along b, 0.6 at 42° from c and 0.5 at 41° from a), which is too rough to count as a value, and the plasmon gets none either.", "The mean ε₂ of the transitions between bands is already over 1 at 0.3 eV, the lowest energy that is looked at, so no onset is given. But it falls under 1 higher up. Counting only energies below 5 eV, it stays there longest from 1.84 eV, and that stretch ends at 4.13 eV.", "Between 0.5 and 5 eV, a small sphere of it in water absorbs with its most prominent peak at 1.08 eV, where its cross-section for each volume is 12 μm² per μm³ and ε is −0.49 + 2.9i for the polarisation that absorbs most. By 5 eV that cross-section has risen further, to 21. The sphere's plasmon needs ε₁ near −3.5 and a small ε₂.", "From 0.3 eV, the lowest energy that is looked at, to 1.13 eV, ε₁ is negative for one polarisation and positive for another. But to count as hyperbolic it has to be larger in size than ε₂ in both, and no such range is 0.05 eV wide. Within that stretch it comes nearest at 0.52 eV, where ε is −8.8 + 12i along b and 12 + 2.8i at 31° from a.", "The remaining notes are on the crystal's structure and ground state.", "The crystal's relaxation began in space group Fd-3m with 14 atoms in the primitive cell, and didn't keep that symmetry.", "One compound that might be among its lowest competing phases, Li₅Ti₁₂O₂₄ (from the Materials Project, space group P3m1, with 123 atoms in its primitive cell), went uncalculated, so the energy above the hull may be too low.", "The magnetic order is undecided, since the runs disagree on how the lowest states rank.", "Against the structure on which the magnetic orders were first compared, the lowest one's relaxation strains the crystal by up to 2.0% and shifts atoms by up to 0.08 Å.", "The crystal comes out as a metal with its U, which suits insulators: a U favours moments, and an order of charges or orbitals that would open a gap can be missed."]}, "run_times": {"this_property": ["r²SCAN+U single point with independent-particle optics (28 atoms, 392 k-points, 140 empty bands, spin-polarised): 5.4 h on 16 vCPUs (AMD EPYC)."]}}